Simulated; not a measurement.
{"formula": "Co(N2H5)(HCO2)3", "space_group": "P2_12_12_1", "property": "a calculation that gave no result", "of": {"calculation": "magnetocrystalline anisotropy", "settings": {"functional": "r2SCAN", "self-consistent": false}}, "method": {"name": "magnetocrystalline anisotropy, for the crystal as relaxed in r²SCAN+U+rVV10 (U = 2.3 eV on Co)", "program": "dft"}, "notes": ["The remaining notes are on the crystal's structure and ground state.", "In our tests on oxides, the gap in r²SCAN with a U missed measured ones by 0.5 eV on average, and was about as often too wide as too narrow.", "r²SCAN+U+rVV10 can choose the wrong magnetic order, or give one to a crystal that really has none."], "structure": {"cell": {"a": 7.223, "b": 7.933, "c": 13.816}, "sites": [["N", "4a", 0.1877, 0.2129, 0.4609], ["N", "4a", 0.2313, 0.6843, 0.0363], ["H", "4a", 0.0081, 0.9901, 0.7827], ["H", "4a", -0.0012, 0.3295, 0.0089], ["H", "4a", 0.0222, 0.9203, 0.1932], ["H", "4a", 0.087, 0.689, 0.0388], ["H", "4a", 0.2461, 0.0957, 0.4639], ["H", "4a", 0.2333, 0.2651, 0.3978], ["H", "4a", 0.2134, 0.2799, 0.6025], ["H", "4a", 0.226, 0.4379, 0.5205], ["Co", "4a", 0.2384, 0.2835, 0.836], ["C", "4a", 0.0002, 0.9791, 0.265], ["C", "4a", 0.0098, 0.0596, 0.7138], ["C", "4a", 0.0126, 0.6936, 0.5057], ["O", "4a", 0.0755, 0.4989, 0.8572], ["O", "4a", 0.0835, 0.1303, 0.9281], ["O", "4a", 0.0892, 0.9228, 0.3358], ["O", "4a", 0.0975, 0.1971, 0.7114], ["O", "4a", 0.1123, 0.5989, 0.2287], ["O", "4a", 0.123, 0.6089, 0.4542]], "relaxed_in": "r²SCAN+U+rVV10 (U = 2.3 eV on Co)", "starting_structure": "a measured one from the Crystallography Open Database"}, "ground_state": {"method": "r²SCAN+U+rVV10", "program": "dft", "energy_above_hull_meV_per_atom": 172, "magnetic_order": "antiferromagnetic"}, "notes_on_the_results": {"notes": ["The anisotropy is not settled, since the spins' response to spin–orbit coupling comes out unstable. An unstable response may be the method's fault, or the calculated collinear order may be no minimum."]}, "run_times": {"this_calculation": ["r²SCAN single point with force-theorem magnetic anisotropy, stopped by an error, 3 runs (80 atoms, 18 k-points, spin-polarised): 7.2 to 11 min each on 16 vCPUs (AMD EPYC), summing to 29 min."]}}